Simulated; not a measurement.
{"material": "amorphous Zn₆₆In₂₁Ga₁₃ oxide", "family": "amorphous oxide semiconductors", "design": {"base": "Zn", "second": "Ga", "second_percent": 13, "third": "In", "third_percent": 21, "fourth": null, "fourth_percent": 0}, "nominal_atomic_percent": {"Ga": 5.99, "In": 9.68, "O": 53.92, "Zn": 30.41}, "method": "One cell of this glass, which learned potentials quenched from the melt and DFT then relaxed. One cell's values scatter about the glass's. Springs kept the hot anions from pairing. So fast a quench leaves more disorder than a real glass has, and the composition may really crystallise or unmix. VASP then calculated the cells in r²SCAN+rVV10 at one k-point, without spin. A cell counts as relaxed if no force is over 0.15 eV/Å. A learned potential proposes how the ions follow a strain or a field, and directions in which it slides are pinned. That can leave one cell's modulus a fifth too high. The moduli are Voigt's averages, an upper bound. Neighbours are counted within 1.32 times the cation's usual distance to its three nearest anions, and their means are over the cations. The mean bond length averages each kind of bond's median. The formation energy is from the elements' crystals and molecules, whose runs had their own cutoff and k-meshes, with no correction. The electrons' responses are plain r²SCAN's. ε∞ is from our DFT code, by perturbation theory on a 3×3×3 mesh, with the cells as VASP had relaxed them. The ions' part of κ is VASP's, with Born charges from a finite field at one k-point. The spectrum is VASP's, of independent electrons on a 3×3×3 mesh, with the empty bands raised by HSE06's shift. Tauc's line is fitted where α is 30,000 to 200,000 per cm, and no gap is given where it ends well below the cells' lowest transitions. The index is at 633 nm, from our DFT code's ε∞, with that spectrum's dispersion.", "check_against_measurements": {"summary": "Against measurements on dense films and bulk glasses of oxides and oxynitrides, this method's mean error, and its root-mean-square error in a change, were: density 1% low and 5% (45 cases); Young's modulus 18% low and 21% (29 cases); index 1% high and 3% (34 cases); dielectric constant κ 3% low and 37% (76 cases); Tauc gap 13% low and 23% (31 cases, and 1 with no value). Over amorphous materials of all sorts, they were 1% high and 2% for 50 bond lengths, and 1% high and 13% for 53 coordination numbers. No formation energy or thermal conductivity was compared. Those cases had ε∞ from VASP's finite field at one k-point, so the index and κ with our DFT code's ε∞ haven't been compared with measurements.", "properties": {"density": {"bar": "met", "least_change_taken_as_resolved": "12%"}, "Young's modulus": {"bar": "missed, with an error in a change of 21% (23% among films), against a bar of 11% and 64% for predicting no change", "least_change_taken_as_resolved": "26%"}, "refractive index": {"bar": "missed, with an error in a change of 4.1% among films, against a bar of 3.5% and 19% for predicting no change", "least_change_taken_as_resolved": "7%"}, "dielectric constant κ": {"bar": "missed, with an error in a change of 37% (45% among films), against a bar of 15% and 90% for predicting no change", "least_change_taken_as_resolved": "57%"}, "mean bond length": {"bar": "missed, with an error in a change of 2.7% among films, against a bar of 2% and 22% for predicting no change", "least_change_taken_as_resolved": "4%"}, "mean coordination number": {"bar": "missed, with an error in a change of 13% (15% among films), against a bar of 10% and 69% for predicting no change", "least_change_taken_as_resolved": "17%"}}}, "atoms_in_the_cell": {"Ga": 6, "In": 10, "O": 55, "Zn": 31}, "density_g_per_cm3": 5.856, "youngs_modulus_gpa": 93.142, "mean_coordination": 4.532, "mean_bond_length_angstrom": 2.029, "formation_energy_ev_per_atom": -1.641, "static_dielectric_constant": 14.057, "refractive_index": 2.149, "bulk_modulus_gpa": 93.877, "shear_modulus_gpa": 34.894, "electronic_dielectric_constant": 4.306, "hse06_gap_between_levels_at_gamma_ev": 2.182, "failures": [], "structure_from_the_learned_potential": {"cubic_cell_side_angstrom": 10.879, "positions_angstrom": {"Ga": [[4.157, 3.376, 9.765], [5.127, 8.225, 6.707], [10.149, 2.745, 3.992], [4.39, 9.691, 9.676], [5.469, 0.15, 5.112], [7.875, 7.061, 1.854]], "In": [[0.285, 0.076, 2.935], [7.435, 10.263, 2.456], [1.496, 2.758, 1.333], [0.102, 5.92, 1.76], [7.489, 5.889, 7.382], [10.494, 4.857, 9.566], [1.832, 4.132, 7.168], [7.095, 9.493, 8.834], [1.679, 7.396, 10.144], [10.057, 9.033, 7.823]], "O": [[2.413, 3.879, 2.998], [5.048, 9.742, 7.904], [6.074, 0.84, 1.843], [1.061, 9.02, 0.637], [6.207, 4.276, 6.943], [6.416, 7.528, 8.198], [6.613, 8.383, 2.347], [10.551, 2.011, 2.341], [6.717, 3.488, 1.111], [7.324, 5.878, 3.141], [5.573, 3.438, 3.869], [2.116, 6.429, 1.016], [10.494, 6.71, 10.576], [4.739, 6.28, 2.276], [8.889, 5.08, 6.005], [2.508, 0.433, 6.521], [1.29, 6.852, 3.365], [8.302, 1.448, 10.16], [0.386, 2.993, 5.551], [8.334, 2.117, 7.054], [10.418, 4.631, 3.484], [0.588, 1.353, 10.721], [0.096, 0.382, 7.928], [3.29, 4.137, 5.68], [3.324, 3.438, 0.483], [10.192, 0.747, 4.743], [8.245, 4.545, 9.037], [1.077, 5.839, 6.043], [8.247, 2.885, 4.142], [9.283, 6.964, 8.013], [4.664, 9.335, 5.231], [8.366, 10.27, 7.39], [5.476, 2.108, 9.278], [0.097, 3.36, 8.211], [3.936, 7.946, 10.175], [9.383, 10.509, 1.74], [7.322, 6.61, 0.172], [1.513, 9.566, 3.825], [1.614, 5.659, 8.784], [7.169, 10.851, 4.43], [9.591, 7.579, 2.104], [2.9, 2.716, 8.446], [9.029, 9.133, 9.797], [3.874, 6.914, 7.26], [1.238, 8.513, 8.297], [5.999, 10.121, 10.477], [0.079, 4.149, 0.581], [10.183, 8.376, 5.831], [4.06, 0.898, 4.088], [2.975, 10.831, 9.591], [3.789, 9.283, 1.813], [2.179, 0.816, 1.98], [5.937, 6.837, 5.626], [5.628, 1.446, 6.374], [5.179, 4.898, 9.666]], "Zn": [[6.889, 2.399, 2.752], [3.714, 2.897, 4.16], [6.979, 4.707, 10.557], [9.643, 1.462, 0.608], [4.772, 6.604, 9.049], [5.785, 7.163, 3.781], [0.427, 8.074, 4.444], [10.003, 8.931, 0.651], [6.992, 2.976, 8.323], [4.711, 5.314, 6.143], [5.883, 4.705, 2.365], [4.171, 1.379, 7.606], [1.951, 10.266, 8.028], [4.091, 0.234, 2.249], [6.435, 1.289, 10.808], [3.311, 5.065, 1.612], [2.919, 10.296, 4.889], [0.679, 1.106, 6.116], [9.675, 3.446, 6.733], [8.591, 4.928, 4.107], [10.158, 6.488, 6.284], [6.611, 2.98, 5.519], [4.912, 7.906, 1.136], [1.967, 7.001, 7.293], [8.709, 7.152, 9.868], [1.46, 5.03, 4.275], [1.845, 10.736, 0.297], [8.486, 0.516, 5.74], [2.24, 8.197, 2.205], [9.139, 0.974, 8.514], [1.139, 1.865, 9.01]]}}, "structure_relaxed_by_dft": {"cubic_cell_side_angstrom": 10.825, "positions_angstrom": {"Ga": [[4.13, 3.36, 9.683], [5.135, 8.204, 6.708], [10.119, 2.721, 3.97], [4.379, 9.661, 9.68], [5.431, 0.137, 5.057], [7.891, 7.061, 1.929]], "In": [[0.275, 0.082, 2.871], [7.379, 10.228, 2.38], [1.476, 2.745, 1.296], [0.14, 5.847, 1.761], [7.455, 5.89, 7.333], [10.414, 4.885, 9.493], [1.821, 4.098, 7.125], [7.077, 9.541, 8.817], [1.678, 7.351, 10.097], [9.997, 8.985, 7.708]], "O": [[2.385, 3.827, 2.968], [5.02, 9.753, 7.884], [6.0, 0.864, 1.847], [1.081, 8.96, 0.637], [6.174, 4.263, 6.956], [6.425, 7.54, 8.214], [6.583, 8.349, 2.362], [10.474, 2.011, 2.293], [6.692, 3.451, 1.129], [7.291, 5.861, 3.168], [5.544, 3.427, 3.894], [2.132, 6.366, 1.003], [10.408, 6.716, 10.602], [4.708, 6.255, 2.323], [8.843, 5.049, 5.987], [2.523, 0.354, 6.463], [1.266, 6.786, 3.365], [8.225, 1.478, 10.056], [0.438, 2.961, 5.528], [8.287, 2.122, 6.999], [10.368, 4.598, 3.472], [0.557, 1.334, 10.64], [0.104, 0.353, 7.86], [3.259, 4.153, 5.616], [3.317, 3.381, 0.472], [10.159, 0.746, 4.693], [8.206, 4.559, 9.021], [1.073, 5.788, 6.033], [8.21, 2.844, 4.148], [9.299, 6.905, 7.977], [4.659, 9.235, 5.178], [8.313, 10.233, 7.317], [5.444, 2.084, 9.217], [0.083, 3.349, 8.179], [3.914, 7.914, 10.142], [9.32, 10.457, 1.678], [7.322, 6.599, 0.247], [1.41, 9.465, 3.773], [1.6, 5.629, 8.76], [7.133, 10.812, 4.354], [9.616, 7.603, 2.265], [2.889, 2.685, 8.365], [8.998, 9.105, 9.716], [3.877, 6.887, 7.237], [1.211, 8.454, 8.248], [5.992, 10.076, 10.491], [0.048, 4.118, 0.542], [10.025, 8.327, 5.708], [3.996, 0.866, 4.072], [2.974, 10.816, 9.542], [3.787, 9.216, 1.847], [2.161, 0.82, 1.957], [5.986, 6.808, 5.654], [5.615, 1.409, 6.342], [5.156, 4.889, 9.678]], "Zn": [[6.847, 2.367, 2.794], [3.682, 2.855, 4.148], [6.959, 4.706, 10.553], [9.562, 1.496, 0.574], [4.772, 6.581, 9.022], [5.748, 7.195, 3.818], [0.04, 8.038, 4.086], [9.976, 8.869, 0.613], [6.995, 2.965, 8.324], [4.701, 5.282, 6.106], [5.865, 4.691, 2.402], [4.178, 1.261, 7.6], [1.954, 10.188, 7.995], [4.058, 0.24, 2.217], [6.379, 1.383, 10.801], [3.33, 5.009, 1.605], [2.869, 10.139, 4.81], [0.722, 1.059, 6.049], [9.649, 3.424, 6.684], [8.542, 4.874, 4.099], [10.126, 6.462, 6.187], [6.593, 2.954, 5.546], [4.915, 7.846, 1.138], [1.973, 6.974, 7.23], [8.628, 7.139, 9.799], [1.511, 5.01, 4.274], [1.818, 10.681, 0.278], [8.438, 0.535, 5.674], [2.251, 8.119, 2.245], [9.128, 0.986, 8.442], [1.136, 1.853, 8.941]]}}, "run_times": ["r²SCAN response to a field in our DFT code, 4 runs (102 atoms): 28 to 29 s each on one H100."]}